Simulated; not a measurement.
{"formula": "LaMg7Zn5", "space_group": "Imm2", "property": "phonon-limited electrical resistivity", "method": {"name": "Harmonic phonons and their coupling to the electrons by linear response in r²SCAN, without spin–orbit coupling, and then the Boltzmann equation, whose result our own script scales to the converged plasma energy", "program": "dft", "known_error": "In our tests it gave 0.35 to 1.6 times the measured resistivities of 37 compounds, and typically 0.85 times."}, "notes": ["Mg and Zn are ordered here on sites with like surroundings, over which a real sample may mix them at random. The resistivity is the ordered model's. Scattering by disorder is left out, and can far outweigh the phonons', so the disordered alloy's may be many times higher.", "The mesh of phonons stands for a supercell 15 Å wide. The electrons' smearing of 0.4 eV, with which the phonons were calculated, can hide a weak charge-density wave. For the sums over the Fermi surface, the phonons and their coupling were interpolated onto a much denser mesh.", "The resistivity that is given without an axis is the inverse of the conductivity's mean over directions, the mean free path is a mean too, and the plasma energy a root mean square.", "In our tests on 20 superconductors, λ in r²SCAN was typically 1.5 times the value inferred from experiment."], "caution": "Some of these results are doubtful; see the notes after them.", "structure": {"cell": {"a": 5.43, "b": 9.62, "c": 9.727}, "sites": [["La", "2a", 0, 0, 0], ["Mg", "2a", 0, 0, 0.3422], ["Mg", "2a", 0, 0, 0.6462], ["Mg", "2b", 0, 0.5, 0.2734], ["Mg", "4d", 0, 0.291, 0.4983], ["Mg", "4d", 0, 0.349, 0.9914], ["Zn", "2b", 0, 0.5, 0.7113], ["Zn", "8e", 0.249, 0.2555, 0.7463]], "relaxed_in": "r²SCAN", "starting_structure": "a calculated one from the Alexandria database"}, "values": {"resistivity_300K_microohm_cm": 14, "resistivity_by_axis_300K_microohm_cm": {"a": 8.7, "b": 20, "c": 21}, "resistivity_rise_300K_percent_per_K": 0.36, "resistivity_77K_microohm_cm": 2.4, "resistivity_of_8nm_wire_along_best_of_three_axes_300K_microohm_cm": 16, "current_weighted_mean_free_path_300K_nm": 15, "drude_lifetime_300K_fs": 17, "electronic_thermal_conductivity_by_wiedemann_franz_300K_W_per_m_K": 52, "plasma_energy_eV": 4.5, "plasma_energy_by_axis_eV": {"a": 5.8, "b": 3.7, "c": 3.7}, "root_mean_square_fermi_speed_1e6_m_per_s": 0.75, "states_of_both_spins_at_fermi_level_per_eV_per_atom": 0.27, "electron_phonon_coupling_lambda": 0.25, "transport_electron_phonon_coupling": 0.25, "phonon_energy_below_which_half_of_the_transport_coupling_lies_meV": 13, "phonon_energy_below_which_half_of_the_resistivity_at_77K_lies_meV": 11}, "ground_state": {"method": "r²SCAN", "program": "dft", "energy_above_hull_meV_per_atom": 1, "magnetic_order": "none"}, "notes_on_the_results": {"notes": ["In μΩ cm, the resistivity is 1207 times the transport coupling, λ_tr, over the square of the plasma energy in eV, times 0.96 for how fully 300 K excites the phonons, and times 1.00 for the rest: the current favours the states that scatter least, and the bands change within kT of the Fermi level. The rise with temperature and the value at 77 K are by Ziman's formula, which at 77 K lay 10 to 80% above the full Boltzmann equation in our tests.", "The wire is a square one along a, the best of three directions at right angles, whose walls scatter every electron diffusely. Wires in other directions may differ: in our two tests on cubic metals, they gave up to 7% more in NiAl, and about twice as much in ReO₃.", "The mean free path isn't scaled to the converged plasma energy, and its convergence with the mesh for the Fermi surface wasn't checked. With an eighth of the points on the mesh for the Fermi surface, the resistivity comes out within 1%, and the wire's differs by 1%. The full mesh's density of states is within 3% of the converged one. The phonons' own mesh wasn't refined. At q = (0, 0.5, 0.5) and q = (0.5, 0, 0.5) in the reciprocal axes of the cell that is given, where a distortion would double the primitive cell, the phonons are merely interpolated, so an instability there could be missed."]}, "run_times": {"this_property": ["r²SCAN single point (13 atoms, 45 k-points): 8 s on 4 vCPUs (Intel Xeon).", "r²SCAN single point (13 atoms, 375 k-points): 15 s on 16 vCPUs (Intel Xeon).", "r²SCAN relaxation (13 atoms, 160 k-points, 4 steps): 10 s on 16 vCPUs (Intel Xeon).", "r²SCAN DFPT electron–phonon coupling with its ground state, Boltzmann resistivity and Eliashberg equations (13 atoms, 128 k-points, 16-point q-mesh, 3,456-point fine k- and q-mesh): 48 min on 60 vCPUs (Intel Xeon).", "Together these used 48 vCPU-hours."]}}